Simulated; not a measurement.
{"formula": "Rb4TlO3", "space_group": "Cc", "property": "electric field gradients and quadrupole couplings", "method": {"name": "r²SCAN+rVV10", "program": "dft", "known_error": "In our tests on 74 crystals, none a known magnet or with a U, 83 quadrupole couplings lay typically 10% from the measured ones, but small ones can be far off, and in four salts with nearly degenerate d orbitals Fe's Mössbauer splittings were mostly 1.6 to 3 times too large."}, "notes": ["The gradients are for atoms at rest. Vzz is the tensor's principal value of largest size. A coupling is the size of eQVzz/h, for the isotope's tabulated quadrupole moment Q (Stone, IAEA, INDC(NDS)-0833, 2021). A site's number counts its element's sites in the structure's order.", "Spin–orbit coupling is left out, which can move the gradients at and beside Tl. In our tests it moved some heavy elements' by next to nothing, and Bi's in Bi₂Se₃ by over half.", "We haven't compared a gradient at Tl with measurement, so the known error doesn't cover it.", "The gradients are those of the magnetic state, whose order, uneven filling of the orbitals or slight distortion can give a site a gradient or an asymmetry that the structure's symmetry forbids. Where it makes a site's atoms differ, the largest is given. An NQR line leaves out the hyperfine field of that order, which would split it.", "The remaining notes are on the crystal's structure and ground state.", "r²SCAN+rVV10 can choose the wrong magnetic order, or give one to a crystal that really has none."], "caution": "Some of these results are doubtful; see the notes after them.", "structure": {"cell": {"a": 12.581, "b": 6.815, "c": 10.236, "beta": 114.39}, "sites": [["Rb", "4a", 0, 0.1474, 0], ["Rb", "4a", 0.0808, 0.3268, 0.6897], ["Rb", "4a", 0.196, 0.2075, 0.3985], ["Rb", "4a", 0.2718, 0.3476, 0.0931], ["Tl", "4a", 0.377, 0.1778, 0.7722], ["O", "4a", 0.031, 0.4892, 0.4207], ["O", "4a", 0.2136, 0.0058, 0.6696], ["O", "4a", 0.3114, 0.433, 0.8536]], "relaxed_in": "r²SCAN+rVV10", "starting_structure": "a calculated one from the Alexandria database"}, "values": {"sites": {"Rb1": {"Vzz_1e21_V_per_m2": 11.6, "asymmetry": 0.35, "Vzz_axis": "at 85° to its shortest bond (to O)", "isotope": "87Rb", "quadrupole_coupling_size_MHz": 37.5, "highest_NQR_line_MHz": 19.1}, "Rb2": {"Vzz_1e21_V_per_m2": 9.8, "asymmetry": 0.33, "Vzz_axis": "at 50° to its shortest bond (to O)", "isotope": "87Rb", "quadrupole_coupling_size_MHz": 31.6, "highest_NQR_line_MHz": 16.1}, "Rb3": {"Vzz_1e21_V_per_m2": 7.59, "asymmetry": 0.95, "Vzz_axis": "at 72° to its shortest bond (to O)", "isotope": "87Rb", "quadrupole_coupling_size_MHz": 24.5, "highest_NQR_line_MHz": 14.0}, "Rb4": {"Vzz_1e21_V_per_m2": 9.56, "asymmetry": 0.78, "Vzz_axis": "at 84° to its shortest bond (to O)", "isotope": "87Rb", "quadrupole_coupling_size_MHz": 30.8, "highest_NQR_line_MHz": 16.9}, "Tl": {"Vzz_1e21_V_per_m2": 28.5, "asymmetry": 0.39}, "O1": {"Vzz_1e21_V_per_m2": 10.4, "asymmetry": 0.21, "isotope": "17O", "quadrupole_coupling_size_MHz": 6.42, "highest_NQR_line_MHz": 1.91}, "O2": {"Vzz_1e21_V_per_m2": 8.72, "asymmetry": 0.43, "isotope": "17O", "quadrupole_coupling_size_MHz": 5.4, "highest_NQR_line_MHz": 1.57}, "O3": {"Vzz_1e21_V_per_m2": 9.37, "asymmetry": 0.36, "isotope": "17O", "quadrupole_coupling_size_MHz": 5.8, "highest_NQR_line_MHz": 1.7}}}, "ground_state": {"method": "r²SCAN+rVV10", "program": "dft", "energy_above_hull_meV_per_atom": 84, "magnetic_order": "antiferromagnetic"}, "notes_on_the_results": {"notes": ["Where the asymmetry is near 1, Vzz's sign and axis say little.", "The remaining notes are on the crystal's structure and ground state.", "Where a spin is spread over several atoms, as here, the gap in r²SCAN+rVV10 was typically about half of HSE06's in our tests.", "By the formula's charges, its Tl has a partly filled s shell, so in the real crystal those ions may split into two valences, and have no moments. In our tests the lowest forms of BaBiO₃, SrBiO₃ and BiO₂ had two Bi sites and no moments."]}, "run_times": {"this_property": ["r²SCAN+rVV10 single point with electric field gradients (16 atoms, 108 k-points, spin-polarised): 91 s on 16 vCPUs (Intel Xeon)."]}}